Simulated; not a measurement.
{"formula": "AuInZrTe3", "space_group": "P2_1/m", "property": "Bader charges", "method": {"name": "r²SCAN+rVV10, with Bader's analysis of the density", "program": "our DFT code", "known_error": "In our tests on over 100 crystals, our DFT code's and VASP's mean charges of an element differed by 0.01 e in the median, and by about 0.3 e at most, in perchlorates, where our DFT code's match a calculation with all the electrons."}, "notes": ["Sites are numbered by element in the order of the structure's list, and are given only where an element's atoms differ by 0.05 e or more.", "A Bader charge is not an oxidation state: in a salt it's usually smaller, and in an alloy it also counts how the atoms share the space.", "Our own script averages the atoms' charges, and gives any maximum of the density on a bond between two like atoms of a non-metal or metalloid to those atoms.", "The values leave out spin–orbit coupling.", "The remaining notes are on the crystal's structure and ground state.", "Without spin–orbit coupling, a narrow gap in r²SCAN+rVV10 of a compound of Sb, Te, Hg or Tl can be too wide as well as too narrow."], "values": {"mean_charges_e": {"Au": -0.38, "In": 0.58, "Zr": 1.76, "Te": -0.65}, "charges_of_unlike_sites_e": {"Te1": -0.63, "Te2": -0.93, "Te3": -0.39}, "mean_basin_volumes_Å3": {"Au": 23.1, "In": 27.6, "Zr": 14.8, "Te": 35.4}}, "structure": {"cell": {"a": 8.551, "b": 4.111, "c": 10.381, "beta": 109.75}, "sites": [["Au", "2e", 0.083, 0.25, 0.1055], ["In", "2e", 0.266, 0.25, 0.7799], ["Zr", "2e", 0.7085, 0.25, 0.6785], ["Te", "2e", 0.0705, 0.25, 0.3634], ["Te", "2e", 0.5556, 0.25, 0.3722], ["Te", "2e", 0.7249, 0.25, 0.957]], "relaxed_in": "r²SCAN+rVV10", "starting_structure": "a calculated one from the Alexandria database"}, "ground_state": {"method": "r²SCAN+rVV10", "program": "our DFT code", "energy_above_hull_meV_per_atom": 87, "magnetic_order": "none"}, "run_times": {"this_property": ["Our DFT code, r²SCAN+rVV10 single point with Bader charges (12 atoms, 120 k-points): 14 s on 16 vCPUs (AMD EPYC)."]}}